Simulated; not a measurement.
{"formula": "CaAu6Zn3", "space_group": "P1", "property": "orbital make-up of the electronic states", "method": {"name": "r²SCAN, with Löwdin's projections of the states", "program": "our DFT code", "known_error": "In our tests on 61 crystals, our DFT code and VASP agreed within 0.05 eV on a centre and 1 point on a share nine times in ten, but another choice of orbitals often changes a share by 10 to 60% of itself, and typically moves a centre by 0.1 eV, or by 0.3 for an early metal's d and 0.7 for a metal's p."}, "notes": ["Our DFT code projects the states on free atoms' orbitals, made orthogonal by Löwdin's method, and our own script averages over energy, so counts and shares are approximate.", "A shell's centre is the mean energy of the middle 80% of its filled states, over all its element's atoms, and its marks are the means around their 10% and 90% points. Its count includes its share of the bonds, so a formally empty shell has one too.", "In our tests against measurement (in arXiv:1505.05245 and arXiv:2007.11150), r²SCAN put the d states of Zn and Cd 1.6 to 3.2 eV too high.", "Energies are from the Fermi level, and states are counted down to −12 eV, or −17 for Zn 3d. A shell may have gaps between its marks, so its centre is a mean and needn't be a level. Weight in a distant band can pull a mark far out, and the centre too.", "Densities of states are of both spins, and are converged to about 5%, except beside narrow peaks and in dips. Those at the Fermi level are averaged over about 0.1 eV, so beside a steep edge they take in its tail.", "The empty d shell of Ca is projected on for the shares, and not for the counts.", "The d shell of Ca is wide enough to take in part of the neighbours' states, so its weight at the Fermi level can be too high.", "These states are calculated without spin–orbit coupling, which would split Au 5d."], "caution": "Some of these results are doubtful; see the notes after them.", "structure": {"cell": {"a": 5.636, "b": 5.691, "c": 7.425, "alpha": 67.7, "beta": 67.75, "gamma": 60.2}, "sites": [["Ca", "1a", 0, 0, 0], ["Au", "1a", 0.0734, 0.5697, 0.7861], ["Au", "1a", 0.3222, 0.8688, 0.401], ["Au", "1a", 0.4047, 0.3255, 0.4038], ["Au", "1a", 0.5691, 0.5681, 0.7884], ["Au", "1a", 0.5682, 0.0733, 0.789], ["Au", "1a", 0.8659, 0.4062, 0.4043], ["Zn", "1a", 0.2985, 0.3016, 0.0993], ["Zn", "1a", 0.6344, 0.6344, 0.097], ["Zn", "1a", 0.8381, 0.8447, 0.4711]], "relaxed_in": "r²SCAN", "starting_structure": "a calculated one from the Alexandria database"}, "values": {"filled_shells": {"Au 5d": {"electrons_per_atom": 9.8, "centre_eV": -4.83, "lower_mark_eV": -6.7, "upper_mark_eV": -3.3}, "Zn 3d": {"electrons_per_atom": 10.0, "centre_eV": -7.73, "lower_mark_eV": -8.1, "upper_mark_eV": -6.6}}, "states_at_the_fermi_level_per_eV_per_atom": 0.37, "mean_states_per_eV_per_atom_in_ranges_from_the_fermi_level": {"−1.5 to 0 eV": 0.28, "−0.3 to 0 eV": 0.3, "0 to 0.3 eV": 0.32, "0 to 1.5 eV": 0.32}, "shares_at_the_fermi_level_percent": {"Au 5d": 18, "Ca 3d": 15, "the rest": 67}, "states_at_the_fermi_level_per_eV_per_atom_of_its_element": {"Ca 3d": 0.56, "Au 5d": 0.11, "Zn 3d": 0.006}}, "ground_state": {"method": "r²SCAN", "program": "our DFT code", "energy_above_hull_meV_per_atom": 77, "magnetic_order": "none"}, "notes_on_the_results": {"notes": ["Within 1.5 eV of the Fermi level the density of states, per eV and atom and averaged over about 0.1 eV, is highest (0.38) at −0.60 eV. Within 1.5 eV of the Fermi level it is lowest (0.22) at −1.25 eV.", "The rest of the states lies in shells that aren't named, such as most elements' outer s, or in no orbital, as between the atoms. At the Fermi level it is so large that the named shells are a poor description. Most metals' empty p shells aren't projected on, so their neighbours' counts and shares take in part of that weight.", "The remaining notes are on the crystal's structure and ground state.", "The crystal's structure is within 0.1 Å of space group R3."]}, "run_times": {"this_property": ["Our DFT code, r²SCAN single point with density of states, 2 runs (10 atoms, 384 k-points, 2,100-point k-mesh for the density of states): 2.7 to 2.8 min each on 16 vCPUs (AMD EPYC).", "Of these, the runs added for the analysis of the shells (methods run: r²SCAN) used 43 vCPU-minutes.", "Of these, the runs added for the analysis of the Fermi level (methods run: r²SCAN) used 45 vCPU-minutes.", "A calculation may also rest on runs that weren't added for it."]}}